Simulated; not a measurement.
{"formula": "Ba2NiRhBi4", "space_group": "Amm2", "property": "optical response and colour of a metal", "method": {"name": "r²SCAN+rVV10", "program": "dft", "known_error": "In our tests on 21 metals, its reflectance near 633 nm missed the measured one by 4 percentage points in the median, but by 19 to 28 in copper, TiN and AuAl₂, and in an earlier test by 38 in VN."}, "notes": ["The spectrum is that of independent particles, without local fields or spin–orbit coupling. The free electrons' damping isn't calculated, but taken as 0.1 eV. The transitions between bands are smeared by 0.1 eV, and their lifetimes, which would smooth peaks and dips, are left out.", "A reflectance is a flat surface's at normal incidence, and the colour is that of its mirror reflection in daylight. They and ε are means over polarisations. The film is free-standing and has that mean ε, and the sunlight is AM1.5G. The sphere is far smaller than the wavelength, and a value for a range is a mean over photon energy.", "The lowest plasmon is taken as the first energy at which ε₁ rises through zero with an ε₂ under 2, or under 5 if that zero is sharp. The strongest peak of energy loss can lie far higher. Over 8 eV ε₁ often grazes zero, so the plasmon can be many eV wide, and another zero could have counted. Its energy hasn't been tested against measurement."], "structure": {"cell": {"a": 4.988, "b": 4.949, "c": 18.788}, "sites": [["Ba", "2a", 0, 0, 0], ["Ba", "2b", 0.5, 0, 0.2129], ["Ni", "2a", 0, 0, 0.7971], ["Rh", "2b", 0.5, 0, 0.4162], ["Bi", "2a", 0, 0, 0.3553], ["Bi", "2a", 0, 0, 0.66], ["Bi", "2b", 0.5, 0, 0.5577], ["Bi", "2b", 0.5, 0, 0.8534]], "relaxed_in": "r²SCAN+rVV10", "starting_structure": "a calculated one from the Open Quantum Materials Database"}, "values": {"unscreened_plasma_energy_of_free_electrons_eV": 3.03, "least_unscreened_plasma_energy_over_polarisations_eV": 2.27, "polarisation_of_plasmon_and_onset": "along b", "lowest_plasmon_eV": 11.43, "interband_onset_eV": null, "reflectance_percent": {"450 nm": 41, "550 nm": 47, "633 nm": 49, "650 nm": 49}, "permittivity_at_633_nm": {"ε1": -1.4, "ε2": 15}, "interband_ε2": {"0.5 eV": 49, "0.75 eV": 36, "1 eV": 32, "1.25 eV": 21, "1.5 eV": 18, "2 eV": 14, "3 eV": 9.4, "5 eV": 7.7}, "plasmonic_quality_−ε1/ε2_at_633_nm": 0.09, "colour_CIELAB": {"L*": 74, "a*": 1, "b*": 6, "C*": 6}, "sunlight_absorbed_by_an_opaque_piece_percent": 47, "daylight_through_a_10_nm_film_percent": 35, "width_of_hyperbolic_range_eV": 0.0, "absorption_of_a_small_sphere_in_water_um2_per_um3": {"400 to 700 nm": 20, "700 to 1350 nm": 7.6}, "mean_interband_ε2_from_800_to_2500_nm": 30}, "ground_state": {"method": "r²SCAN+rVV10", "program": "dft", "energy_above_hull_meV_per_atom": 26, "magnetic_order": "none"}, "notes_on_the_results": {"notes": ["The free electrons' plasma energy is 3.03 eV (2.8 along a, 3.8 along b and 2.3 along c). The plasmon is given for light polarised along b, where the crystal conducts best. That polarisation's ε₁ first rises through zero at 1.73 eV, but with an ε₂ of 9.8 that is too damped to count as a plasmon. The lowest zero that is sharp, or has little loss, is the plasmon at 11.43 eV.", "For light polarised along b, the ε₂ of the transitions between bands is already over 1 at 0.3 eV, the lowest energy that is looked at, so no onset is given. A clear window, in which it stays under 1 just above the plasmon, is looked for only where the plasmon lies under 5 eV.", "At 633 nm, by axis, ε is −3.1 + 16i along a, 1.7 + 8.5i along b and −2.7 + 20i along c. Depending on the polarisation, it reflects 54% along a, 36% along b and 56% along c, a contrast of 20 points.", "The absorption of a small sphere of it in water has no strong, clear peak between 0.5 and 5 eV, but rises to 67 μm² per μm³ by 5 eV. The sphere's plasmon needs ε₁ near −3.5 and a small ε₂.", "From 1.74 eV to 3.81 eV, ε₁ is negative for one polarisation and positive for another, and that is the widest of several such stretches. But to count as hyperbolic it has to be larger in size than ε₂ in both, and no such range is 0.05 eV wide. Within that stretch it comes nearest at 2.28 eV, where ε is −2.4 + 12i along a, 3.9 + 7.8i along b and −5.4 + 14i along c."]}, "run_times": {"this_property": ["r²SCAN+rVV10 single point with independent-particle optics (8 atoms, 280 k-points, 140-point k-mesh for the optics, 143 bands, k·p interpolation between the k-points): 2.4 min on 4 vCPUs (AMD EPYC)."]}}